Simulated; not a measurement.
{"formula": "La5Bi2Sb2", "space_group": "Cmce", "property": "electric field gradients and quadrupole couplings", "method": {"name": "r²SCAN+rVV10", "program": "dft", "known_error": "In our tests on 74 crystals, none a known magnet or with a U, 83 quadrupole couplings lay typically 10% from the measured ones, but small ones can be far off, and in four salts with nearly degenerate d orbitals Fe's Mössbauer splittings were mostly 1.6 to 3 times too large."}, "notes": ["The gradients are for atoms at rest. Vzz is the tensor's principal value of largest size. A coupling is the size of eQVzz/h, for the isotope's tabulated quadrupole moment Q (Stone, IAEA, INDC(NDS)-0833, 2021, and for Bi arXiv:2503.19488). A site's number counts its element's sites in the structure's order. The gradients are calculated with harder PAW data than usual, which can change the gradients at elements other than Bi by about a tenth.", "Spin–orbit coupling is left out, which can move the gradients at and beside Bi and Sb. In our tests it moved some heavy elements' by next to nothing, and Bi's in Bi₂Se₃ by over half.", "The gradients are those of the magnetic state, whose order, uneven filling of the orbitals or slight distortion can give a site a gradient or an asymmetry that the structure's symmetry forbids. Where it makes a site's atoms differ, the largest is given. An NQR line leaves out the hyperfine field of that order, which would split it."], "caution": "Some of these results are doubtful; see the notes after them.", "structure": {"cell": {"a": 16.38, "b": 8.602, "c": 8.637}, "sites": [["La", "4a", 0, 0, 0], ["La", "16g", 0.1337, 0.1615, 0.34], ["Bi", "8d", 0.2019, 0, 0], ["Sb", "8f", 0, 0.1421, 0.6421]], "relaxed_in": "r²SCAN+rVV10", "starting_structure": "a calculated one from the Alexandria database"}, "values": {"sites": {"La1": {"Vzz_1e21_V_per_m2": -0.88, "asymmetry": 0.5, "isotope": "139La", "quadrupole_coupling_size_MHz": 4.4, "highest_NQR_line_MHz": 0.918}, "La2": {"Vzz_1e21_V_per_m2": 6.05, "asymmetry": 0.61, "isotope": "139La", "quadrupole_coupling_size_MHz": 30.1, "highest_NQR_line_MHz": 6.2}, "Bi": {"Vzz_1e21_V_per_m2": 15.8, "asymmetry": 0.91, "Vzz_axis": "at 90° to its shortest bond (to La)", "isotope": "209Bi", "quadrupole_coupling_size_MHz": 161, "highest_NQR_line_MHz": 24.9}, "Sb": {"Vzz_1e21_V_per_m2": 5.23, "asymmetry": 0.83, "isotope": "121Sb", "quadrupole_coupling_size_MHz": 68.6, "highest_NQR_line_MHz": 18.7}}}, "ground_state": {"method": "r²SCAN+rVV10", "program": "dft", "energy_above_hull_meV_per_atom": 41, "magnetic_order": "ferromagnetic", "kind_of_order_is_decided_in_this_method": false}, "notes_on_the_results": {"notes": ["By Löwdin's projections, Bi's p orbital along the axis of Vzz holds 1.26 electrons, and the two across it 1.28 each on average. These counts move charge from anions to cations, so they compare only between sites with like neighbours, and to about 0.03 electron. In our tests an imbalance of under 0.2 electron followed the gradient poorly.", "At La1, La2 and Sb, a coarser mesh of k-points may change the gradient by up to a quarter, or by 0.04 × 10²¹ V/m² where it is small.", "Where the asymmetry is near 1, Vzz's sign and axis say little.", "The remaining notes are on the crystal's structure and ground state.", "The magnetic order is undecided, since the lowest states are too close to rank with confidence. DFT often gives a metal weak moments that the real one lacks, so this one's may not be real."]}, "run_times": {"this_property": ["r²SCAN+rVV10 single point with electric field gradients, 2 runs (18 atoms, spin-polarised, 800 eV cutoff): 7.8 min (144 k-points) and 17 min (320 k-points) on 16 vCPUs (Intel Xeon).", "r²SCAN+rVV10 single point (18 atoms, 144 k-points, spin-polarised): 16 min on 16 vCPUs (Intel Xeon).", "Together these used 11 vCPU-hours."]}}